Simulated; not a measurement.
{"material": "amorphous SiO₂/largely crystalline HfO₂ with an oxide layer of 50% Ac and 50% P", "family": "dipole layers between amorphous silica and largely crystalline hafnia", "design": {"dopant": "P", "codopant": "Ac", "share": 50}, "added_cations_1e14_per_cm2": {"Ac": 3.63, "P": 3.63}, "method": "Learned potentials made this structure. NEP89 quenched the two films, and PET-MAD relaxed them, and then, with every mass set to 25 u, melted the middle of the stack at 5000 K, held it at 3200 K for 4.5 ps, cooled it to 1400 K in 9 ps and then to 100 K, and relaxed it. r²SCAN at 500 eV (PAW, Γ point, dipole correction) then relaxed it for up to 12 steps, towards 0.12 eV/Å. Atoms tagged 0 stayed where the potentials put them, and those tagged 2 moved as one body. The undoped stacks' and crystalline oxides' values were calculated beforehand in the DFT code, with the same PAW files. A threshold shift is the vacuum step of a blank, which is the same stack with a layer of HfO₂, less this stack's. In trials with P alone, no chain of bonds joined the silica to the hafnia in 3 of 16 cells. The shift of such a cell is that of two separate faces with the oxide between them, and not of a bonded gate stack.", "check_against_measurements": "This method missed its check: for six elements, differences between mean shifts were 0.32 V off, where 0.25 was allowed and predicting no change gives 0.44. That supports a large change's direction, and not its size. The other quantities are unchecked. No measured shift was compared for Ac. No measured shift was compared for P.", "limits": "There is no silicon channel, gate metal or fixed charge, and the layer was put at the interface by hand. The potentials have no explicit long-range electrostatics. PET-MAD's energies favour large dipoles more than r²SCAN's do, so it probably exaggerates differences between layers. The slab's free faces can set its gap. The melt's height is fixed by an assumed volume for each oxide, which the added thickness mostly repeats.", "note": "This is one small glass. Its step scatters from glass to glass by 0.6 to 1.2 V, depending on the layer, so only the mean of many is a prediction. A state's shares are as the DFT code divides it among the atoms, and another division would give other shares.", "zero_of_the_shifts": "The blank only adds HfO₂ to HfO₂, which should shift nothing, yet its vacuum step lies 0.26 ± 0.05 V from that of the stack with no layer, for an unknown cause. So the zero of these shifts is unsure by about that much, and those from the blank were mostly more negative than the measured ones.", "threshold_shift_of_all_cells_V": {"mean": -0.328, "standard_error": 0.091, "cells": 127, "mean_from_the_stack_with_no_layer": -0.067}, "r2SCAN": {"vacuum_step_hafnia_less_silica_eV": -1.407, "slab_gap_eV": 4.017, "highest_filled_state_shares": {"Si": 0.01, "O": 0.95, "Hf": 0.03, "P": 0.0, "Ac": 0.01}, "lowest_empty_state_shares": {"Si": 0.0, "O": 0.43, "Hf": 0.57, "P": 0.0, "Ac": 0.0}, "threshold_shift_V": -0.995, "largest_force_left_eV_per_angstrom": 0.05, "dopants": {"Ac": {"effective_coordination_number": 6.17, "oxygen_bond_angstrom": 2.524, "share_of_its_oxygens_on_Si": 0.22, "share_of_its_oxygens_on_Hf": 0.56}, "P": {"effective_coordination_number": 3.91, "oxygen_bond_angstrom": 1.537, "share_of_its_oxygens_on_Si": 0.38, "share_of_its_oxygens_on_Hf": 0.38}}, "Si_O_Si_bridges": 43, "oxygens_on_one_Si": 10, "O_O_bonds": 0}, "structure_from_the_learned_potentials": {"cell_angstrom": [10.5, 10.5, 30.0], "elements": "Si O O O O O Si Si Si O O Si O O O O Si O Si O O Si Si O O O Si O O Si O O Si Si O Si O Si O O Si Si Si O O O O O Si O O O O O O O O O Si O O O Si O Si O Si O O O Si O Hf Hf Hf O O O O O O O O O O O O Hf Hf Hf O O Hf Hf Hf O Hf Hf O Hf Hf O O O O O Hf O O O Hf Hf O Hf O O O Hf O Hf O O O O O O O O Hf O O O O O O Hf Hf Hf O Hf O O O O O O P O O O O O O P P O Ac P O O O O Ac O Ac O Ac O", "tags": "111000101110100101011000000101000111100011001001010100101011011010010101222211222112211111121122212121211122111121112212211112222212212122211122111111111111111111111111", "positions_angstrom": [[9.6, 6.0, 10.995], [9.089, 5.091, 9.76], [4.492, 10.185, 9.948], [1.648, 9.165, 5.549], [3.771, 7.743, 5.171], [7.476, 1.032, 5.812], [3.476, 1.803, 12.329], [8.667, 5.42, 8.225], [4.119, 9.631, 13.539], [1.945, 1.481, 11.94], [6.037, 4.101, 10.656], [5.131, 8.196, 5.958], [0.094, 10.299, 12.606], [7.151, 5.95, 8.105], [3.136, 3.356, 7.114], [6.09, 6.692, 10.97], [9.757, 3.975, 6.202], [8.598, 6.239, 14.722], [4.71, 3.02, 7.086], [4.171, 2.455, 11.052], [1.792, 4.22, 9.388], [0.182, 9.459, 6.165], [2.316, 7.725, 5.867], [6.136, 0.165, 7.834], [9.752, 8.157, 5.827], [8.655, 4.036, 7.391], [6.038, 0.501, 6.274], [2.028, 9.643, 10.814], [9.465, 2.635, 5.397], [2.084, 5.137, 10.677], [4.958, 1.707, 6.148], [1.26, 6.576, 5.448], [10.224, 6.617, 6.012], [3.543, 9.108, 10.693], [2.989, 5.138, 14.582], [5.516, 2.633, 10.157], [2.596, 9.887, 14.191], [5.891, 5.716, 7.116], [1.317, 1.88, 8.416], [0.708, 3.971, 6.92], [6.047, 10.391, 9.453], [5.17, 5.395, 11.142], [0.189, 0.71, 8.574], [9.818, 6.382, 7.584], [8.742, 7.369, 10.883], [0.458, 9.828, 7.741], [9.933, 0.17, 5.449], [6.462, 1.311, 10.219], [9.016, 1.282, 6.165], [2.215, 4.528, 12.225], [6.062, 6.858, 5.942], [10.494, 0.557, 10.163], [9.345, 1.273, 7.786], [4.539, 5.926, 8.008], [3.516, 7.793, 9.781], [2.402, 7.455, 7.477], [8.644, 10.467, 14.404], [9.585, 5.311, 5.274], [1.014, 0.255, 11.383], [3.67, 5.492, 10.491], [4.741, 8.423, 7.529], [4.011, 8.702, 12.196], [10.216, 0.077, 14.148], [5.104, 2.772, 8.63], [7.203, 7.943, 11.182], [5.697, 9.625, 5.451], [1.774, 3.389, 7.985], [0.759, 6.094, 10.882], [5.662, 4.224, 6.516], [4.374, 0.63, 12.931], [3.788, 7.325, 8.284], [6.884, 9.108, 10.032], [4.409, 4.482, 24.389], [7.909, 9.735, 24.408], [6.159, 1.818, 23.293], [7.909, 0.703, 23.015], [2.061, 10.165, 16.642], [6.844, 0.01, 16.598], [6.16, 8.44, 24.777], [4.41, 3.229, 22.804], [7.912, 8.484, 22.822], [8.461, 10.055, 19.481], [2.638, 1.981, 21.257], [6.157, 5.629, 24.822], [6.156, 0.384, 24.829], [6.144, 1.963, 21.247], [8.562, 4.752, 19.789], [1.996, 9.936, 18.7], [4.384, 4.971, 20.88], [10.103, 5.0, 18.231], [1.21, 5.461, 17.193], [4.409, 0.702, 23.007], [7.188, 5.07, 16.136], [0.869, 2.506, 20.459], [4.408, 9.736, 24.404], [0.908, 0.703, 23.008], [0.909, 4.484, 24.395], [7.727, 3.07, 20.561], [4.411, 8.482, 22.821], [7.004, 6.096, 19.304], [7.907, 4.482, 24.393], [9.797, 3.417, 17.167], [2.659, 0.386, 24.825], [4.695, 5.059, 12.732], [3.177, 10.012, 20.344], [4.282, 3.311, 19.738], [2.66, 7.072, 23.302], [9.655, 3.19, 24.768], [5.869, 6.391, 15.792], [9.018, 8.728, 17.403], [4.362, 1.274, 20.534], [7.316, 8.954, 20.893], [9.662, 8.442, 24.778], [6.502, 10.499, 18.44], [9.484, 2.095, 21.066], [7.194, 1.992, 18.794], [7.909, 5.958, 23.009], [9.658, 1.821, 23.297], [6.227, 7.312, 21.174], [9.66, 7.073, 23.303], [2.661, 5.631, 24.822], [6.35, 8.41, 18.915], [3.282, 8.311, 18.485], [0.812, 4.232, 19.669], [3.121, 6.787, 21.151], [2.66, 3.19, 24.76], [0.904, 3.23, 22.811], [9.66, 0.385, 24.829], [2.659, 1.819, 23.291], [7.908, 3.23, 22.808], [6.37, 3.142, 16.133], [9.659, 5.63, 24.823], [0.91, 5.955, 23.008], [4.78, 6.231, 19.356], [0.909, 8.481, 22.821], [5.188, 2.998, 17.798], [0.909, 9.737, 24.404], [6.16, 7.073, 23.301], [6.158, 3.188, 24.762], [4.279, 8.179, 20.24], [4.709, 0.993, 18.495], [6.333, 4.732, 20.846], [4.41, 5.955, 23.004], [2.659, 8.443, 24.775], [7.126, 8.431, 12.672], [3.475, 2.953, 13.55], [3.357, 4.505, 13.294], [0.287, 9.005, 19.2], [5.722, 10.053, 20.654], [0.197, 1.454, 14.832], [8.765, 7.684, 19.824], [0.378, 9.298, 15.0], [5.057, 9.117, 14.669], [9.221, 5.03, 13.984], [1.875, 9.247, 15.42], [2.314, 7.848, 15.638], [7.29, 8.487, 15.006], [9.302, 8.834, 18.85], [3.608, 3.694, 16.969], [8.216, 3.925, 14.43], [6.222, 4.732, 18.031], [1.293, 1.299, 18.938], [1.465, 3.311, 15.895], [8.332, 5.994, 17.572], [3.577, 6.31, 16.956], [9.181, 5.26, 12.421], [8.358, 1.806, 15.996], [0.123, 4.682, 14.375]]}, "structure_after_r2SCAN": {"cell_angstrom": [10.5, 10.5, 30.0], "elements": "Si O O O O O Si Si Si O O Si O O O O Si O Si O O Si Si O O O Si O O Si O O Si Si O Si O Si O O Si Si Si O O O O O Si O O O O O O O O O Si O O O Si O Si O Si O O O Si O Hf Hf Hf O O O O O O O O O O O O Hf Hf Hf O O Hf Hf Hf O Hf Hf O Hf Hf O O O O O Hf O O O Hf Hf O Hf O O O Hf O Hf O O O O O O O O Hf O O O O O O Hf Hf Hf O Hf O O O O O O P O O O O O O P P O Ac P O O O O Ac O Ac O Ac O", "tags": "111000101110100101011000000101000111100011001001010100101011011010010101222211222112211111121122212121211122111121112212211112222212212122211122111111111111111111111111", "positions_angstrom": [[9.607, 6.011, 10.96], [9.102, 5.071, 9.742], [4.509, 10.164, 9.942], [1.648, 9.165, 5.549], [3.771, 7.743, 5.171], [7.476, 1.032, 5.812], [3.466, 1.771, 12.303], [8.667, 5.42, 8.225], [4.084, 9.587, 13.531], [1.93, 1.463, 11.915], [6.045, 4.079, 10.651], [5.131, 8.196, 5.958], [0.12, 10.183, 12.545], [7.151, 5.95, 8.105], [3.136, 3.356, 7.114], [6.099, 6.671, 10.914], [9.757, 3.975, 6.202], [8.632, 6.166, 14.722], [4.71, 3.02, 7.086], [4.171, 2.418, 11.029], [1.788, 4.228, 9.37], [0.182, 9.459, 6.165], [2.316, 7.725, 5.867], [6.136, 0.165, 7.834], [9.752, 8.157, 5.827], [8.655, 4.036, 7.391], [6.038, 0.501, 6.274], [2.037, 9.66, 10.725], [9.465, 2.635, 5.397], [2.091, 5.148, 10.653], [4.958, 1.707, 6.148], [1.26, 6.576, 5.448], [10.224, 6.617, 6.012], [3.542, 9.099, 10.679], [2.96, 5.103, 14.535], [5.523, 2.615, 10.154], [2.552, 9.827, 14.154], [5.891, 5.716, 7.116], [1.317, 1.88, 8.416], [0.708, 3.971, 6.92], [6.057, 10.381, 9.449], [5.177, 5.383, 11.115], [0.189, 0.71, 8.574], [9.818, 6.382, 7.584], [8.752, 7.376, 10.791], [0.458, 9.828, 7.741], [9.933, 0.17, 5.449], [6.474, 1.298, 10.212], [9.016, 1.282, 6.165], [2.221, 4.513, 12.178], [6.062, 6.858, 5.942], [10.475, 0.565, 10.154], [9.345, 1.273, 7.786], [4.539, 5.926, 8.008], [3.514, 7.778, 9.776], [2.402, 7.455, 7.477], [8.615, 10.37, 14.276], [9.585, 5.311, 5.274], [1.015, 0.229, 11.351], [3.681, 5.479, 10.455], [4.741, 8.423, 7.529], [3.966, 8.668, 12.179], [10.19, -0.021, 14.07], [5.104, 2.772, 8.63], [7.213, 7.927, 11.12], [5.697, 9.625, 5.451], [1.774, 3.389, 7.985], [0.766, 6.108, 10.848], [5.662, 4.224, 6.516], [4.341, 0.59, 12.916], [3.788, 7.325, 8.284], [6.899, 9.086, 9.962], [4.374, 4.395, 24.341], [7.874, 9.647, 24.359], [6.123, 1.73, 23.244], [7.874, 0.615, 22.967], [2.009, 10.089, 16.6], [6.853, -0.082, 16.569], [6.125, 8.353, 24.728], [4.375, 3.142, 22.756], [7.877, 8.396, 22.774], [8.461, 9.952, 19.436], [2.614, 1.905, 21.215], [6.121, 5.542, 24.774], [6.12, 0.296, 24.78], [6.106, 1.88, 21.208], [8.51, 4.638, 19.726], [1.973, 9.819, 18.648], [4.362, 4.871, 20.824], [10.056, 4.902, 18.163], [1.173, 5.346, 17.16], [4.374, 0.614, 22.959], [7.173, 4.985, 16.071], [0.83, 2.391, 20.417], [4.373, 9.649, 24.356], [0.873, 0.616, 22.96], [0.873, 4.396, 24.346], [7.698, 2.97, 20.504], [4.376, 8.394, 22.772], [6.968, 5.989, 19.242], [7.872, 4.394, 24.344], [9.719, 3.354, 17.065], [2.623, 0.299, 24.777], [4.688, 5.046, 12.698], [3.161, 9.928, 20.3], [4.26, 3.222, 19.69], [2.625, 6.985, 23.253], [9.62, 3.103, 24.719], [5.863, 6.279, 15.688], [8.994, 8.619, 17.352], [4.335, 1.186, 20.47], [7.294, 8.843, 20.829], [9.626, 8.355, 24.73], [6.506, 10.425, 18.398], [9.447, 1.991, 21.042], [7.176, 1.913, 18.755], [7.874, 5.87, 22.961], [9.623, 1.733, 23.248], [6.192, 7.22, 21.148], [9.625, 6.986, 23.254], [2.625, 5.543, 24.774], [6.321, 8.324, 18.892], [3.25, 8.214, 18.459], [0.727, 4.099, 19.629], [3.082, 6.712, 21.119], [2.625, 3.103, 24.712], [0.869, 3.143, 22.762], [9.625, 0.298, 24.781], [2.624, 1.732, 23.242], [7.873, 3.143, 22.759], [6.319, 3.073, 16.062], [9.623, 5.543, 24.774], [0.875, 5.868, 22.96], [4.756, 6.148, 19.333], [0.874, 8.393, 22.772], [5.164, 2.916, 17.728], [0.874, 9.65, 24.355], [6.124, 6.985, 23.252], [6.122, 3.101, 24.713], [4.255, 8.093, 20.203], [4.701, 0.906, 18.445], [6.302, 4.632, 20.808], [4.375, 5.868, 22.955], [2.624, 8.355, 24.726], [7.115, 8.411, 12.601], [3.479, 2.933, 13.505], [3.351, 4.482, 13.255], [0.268, 8.876, 19.138], [5.721, 9.97, 20.627], [0.167, 1.365, 14.728], [8.737, 7.579, 19.773], [0.336, 9.215, 14.951], [5.016, 9.08, 14.661], [9.197, 4.978, 13.915], [1.83, 9.168, 15.376], [2.264, 7.771, 15.595], [7.272, 8.4, 14.968], [9.28, 8.722, 18.795], [3.583, 3.598, 16.92], [8.151, 3.889, 14.294], [6.153, 4.675, 17.948], [1.268, 1.17, 18.923], [1.436, 3.23, 15.823], [8.287, 5.916, 17.536], [3.573, 6.212, 16.901], [9.139, 5.299, 12.367], [8.298, 1.738, 15.813], [0.096, 4.57, 14.242]]}, "run_times": ["melt and quench of 2 cells with the learned potential PET-MAD, 64 runs (168 atoms): 2,144 to 7,727 s each on 4 vCPUs (AMD EPYC, Intel Xeon).", "r²SCAN relaxation, 127 runs (168 atoms): 392 to 2,006 s each on 16 vCPUs (AMD EPYC, Intel Xeon).", "HSE06 single point, 4 runs (168 atoms): 931 to 1,715 s each on 16 vCPUs (AMD EPYC, Intel Xeon)."]}